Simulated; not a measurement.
{"formula": "RbK2PaF8", "space_group": "I-4m2", "property": "spin–orbit splittings at the band edges", "method": {"name": "r²SCAN with spin–orbit coupling", "program": "dft", "known_error": "In our tests on 11 semiconductors with no atom heavier than tellurium, r²SCAN's split-off energies were typically 5% under the measured ones (in Carrier and Wei, arXiv:cond-mat/0403409), while its gaps are usually too narrow, and its spin splittings have had only one test against measurement (Sakano et al., arXiv:1205.3005)."}, "notes": ["The bands, and so the gap, were made self-consistent with spin–orbit coupling, with no atom moved.", "Coordinates of k are in the reciprocal axes of the conventional cell.", "The remaining notes are on the crystal's structure and ground state.", "Few compounds of Pa have been made, so a missing competing phase is likelier than usual.", "Where empty 5f levels set the gap, that in r²SCAN can be far narrower than a hybrid functional's, and we haven't tested it against measurement.", "With spin–orbit coupling a gap in r²SCAN is usually too narrow, so it needn't be nearer the real one than the gap without."], "values": {"r²SCAN_gap_without_the_coupling_eV": 5.05, "r²SCAN_gap_with_the_coupling_eV": 4.82, "valence_top_at": "zone-boundary point k = (0, 0, 1)", "conduction_bottom_at": "zone-boundary point k = (0.5, 0, 0.5)", "valence_spin_splitting_meV": 0, "valence_spin_splitting_coefficient_α_eV_Å": "under 0.05", "conduction_spin_splitting_meV": 0, "conduction_spin_splitting_coefficient_α_eV_Å": "under 0.05"}, "structure": {"cell": {"a": 5.965, "c": 12.114}, "sites": [["Rb", "2a", 0, 0, 0], ["K", "2b", 0, 0, 0.5], ["K", "2c", 0, 0.5, 0.25], ["Pa", "2d", 0, 0.5, 0.75], ["F", "16j", 0.212, 0.2828, 0.6445]], "relaxed_in": "r²SCAN", "starting_structure": "a calculated one from the Alexandria database"}, "ground_state": {"method": "r²SCAN", "program": "dft", "energy_above_hull_meV_per_atom": 6, "magnetic_order": "none"}, "notes_on_the_results": {"notes": ["Without the coupling, neither edge is a threefold level that lies clear of the other bands, so no split-off energy is given.", "Spins at the valence edge: the band's two branches lie within 1 meV of each other. Near the zone-boundary point k = (0, 0, 1) they have no splitting that is linear in k, or one with a coefficient under 0.05 eV Å.", "Spins at the conduction edge: the band's two branches lie within 1 meV of each other. Near the zone-boundary point k = (0.5, 0, 0.5) they have no splitting that is linear in k, or one with a coefficient under 0.05 eV Å."]}, "run_times": {"this_property": ["r²SCAN+SOC single point with band energies (12 atoms, 75 k-points, with a search for the band edges over many further k-points): 57 s on 16 vCPUs (Intel Xeon)."]}}